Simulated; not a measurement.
{"formula": "MoBe12", "space_group": "I4/mmm", "property": "surface energy and work function", "of": {"face": "(1 0 1)", "terminations": ["half a plane of Be, with Be at 0.22 Å and 4 Be at 0.76 Å beneath it as cut", "half a plane of Be, with MoBe4 at 1.05 Å beneath it as cut"]}, "method": {"name": "r²SCAN on a slab", "program": "dft", "known_error": "In our r²SCAN tests, work functions were 0.2 eV too low on average and up to 0.7 (37 faces of 16 crystals), and five elements' mean surface energies within 21% of measurement; compounds' are untested."}, "notes": ["The surface stress is rough: in our test on one face of a metal, it went from 0.8 to 1.9 N/m with the mesh and the thickness.", "The cut leaves half of one plane on each side, and a face that ends in a whole plane can have very different values.", "The cut breaks 66.5 Be–Be (2.10 to 2.59 Å) and 23.3 Mo–Be (2.53 to 2.76 Å) bonds per nm², for the two new faces together.", "The slab's two sides differ, so its energy and stress are their means, and any pair of numbers is in the order of the terminations.", "The slab is bare and stoichiometric. A learned potential (PET-OMat) chose its cut and starting positions, from which r²SCAN relaxed it, with its middle held. A reconstruction may have been missed, and no other thickness was tried."], "values": {"mean_surface_energy_J_per_m2": 2.48, "work_function_eV": [4.72, 4.69], "mean_tensile_surface_stress_averaged_over_directions_N_per_m": 1.6, "outer_atoms_move_out_from_slab_middle_A": [{"Be": -0.16}, {"Be": -0.19}]}, "structure": {"cell": {"a": 7.21, "c": 4.195}, "sites": [["Mo", "2a", 0, 0, 0], ["Be", "8f", 0.25, 0.25, 0.25], ["Be", "8i", 0.3505, 0, 0], ["Be", "8j", 0.2893, 0.5, 0]], "relaxed_in": "r²SCAN", "starting_structure": "a calculated one from the Materials Project", "slab": {"atoms": 78, "thickness_A": 10.9, "surface_cell": {"a": 5.51, "b": 11.03, "gamma": 98.3}}}, "ground_state": {"method": "r²SCAN", "program": "dft", "energy_above_hull_meV_per_atom": 0, "magnetic_order": "none"}, "notes_on_the_results": {"notes": ["Another cut of this face gives 2.36 J/m², as the mean of its two sides."]}, "run_times": {"this_property": ["The learned potential PET-OMat, first guess at the structure, which DFT may not use (13 atoms): 12 s on 4 vCPUs (AMD EPYC).", "The learned potential PET-OMat, screening and relaxations of candidate slabs, 3 runs (at most 112 atoms): from 55 s (1 face) to 3.9 min (12 faces) on 16 vCPUs (Intel Xeon), summing to 5.8 min.", "r²SCAN relaxation in a fixed cell, 5 runs (cell with vacuum): from 18 s (26 atoms, 81 k-points, 5 steps) to 64 s (78 atoms, 28 k-points, 7 steps) on 16 vCPUs (AMD EPYC), summing to 2.6 min.", "r²SCAN single point, 10 runs: from 7 s (13 atoms, 13×13×13 k-mesh) to 78 s (78 atoms, 50 k-points, cell with vacuum) on 16 vCPUs, summing to 4.2 min.", "Together these used 3.4 vCPU-hours.", "These runs were for 5 cuts of its faces together."]}}